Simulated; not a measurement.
{"material": "amorphous Hf₆₃Ti₂₀La₁₇ oxide", "nominal_atomic_percent": {"Hf": 21.61, "La": 5.83, "O": 65.69, "Ti": 6.86}, "how_its_cells_were_made": "The learned potential PET-MAD-S 1.6 cooled 6 melts of about 102 atoms (starting temperature 4200 to 4300 K) at 92 to 95 K/ps, with its pressure corrected to DFT's, to 45% of their starting temperature, and then to 300 K in a few ps. VASP, in r²SCAN+rVV10 without spin, then relaxed each glass's atoms and volume at 0 K. Springs kept the hot anions from pairing. So fast a quench leaves more disorder than a real glass has, and the composition may really crystallise or unmix.", "cells": 6, "density": {"method": "The volume that VASP's r²SCAN+rVV10 gave after the learned potential's quench.", "known_error": "It was 4% from the measured density (root mean square) in 45 oxide glasses and dense films.", "g_per_cm3": 7.78}, "thermal_conductivity": {"method": "Calculated by the harmonic theory of Allen and Feldman, in r²SCAN+rVV10 without spin, by our plane-wave PAW DFT code. That relaxed each cell's atoms again at its volume, to 0.003 eV/Å, and found its force constants by perturbation theory, at 500 eV and Γ. They were interpolated to 4×4×4 wavevectors, with the long-ranged forces of the Born charges. A mode's diffusivity sums its couplings to the others by the heat flux, and we gave that sum's delta function a Gaussian's standard deviation of 1.1 meV, which is four spacings of the lower half of the modes. The modes have Bose–Einstein statistics, and the structure is frozen at every temperature. Anharmonicity, the long free paths of sound waves, any electrons' heat and a film's interfaces are left out.", "known_error": "It usually reads low, and it failed its check on films. For about 55 bulk oxide glasses at room temperature, it gave a median 0.8 of the measured value, and 0.65 to 1.1 for eight in ten. About a quarter of those were measured as diffusivities, which we multiplied by our own heat capacities. For 19 oxide and nitride films the median was 0.8 too, but that range was 0.5 to 1.6, and it predicted the changes between one laboratory's films no better than assuming none. In–Zn and In–Ga–Zn oxides read 0.45 to 0.75, and no oxide of Hf or Zr could be checked. Other temperatures are nearly unchecked, and the cold values can be much lower still, as Si₃N₄'s was at 100 K.", "numerical_tests": "In tests on three to fourteen oxide cells each, other k-points, a higher cutoff or HSE06 moved the value at 300 K by under 2%. Twice the atoms moved Al₂O₃'s by 2%, and SiO₂'s by −1 ± 8%. VASP's force constants, with our own sum, agreed within 3% in two cells.", "cautions": ["Some of these results are doubtful; see the notes after them."], "at_300_k_w_per_m_k": 0.795, "its_standard_error_over_the_cells": 0.02, "by_cell_at_300_k_w_per_m_k": {"1": 0.734, "2": 0.751, "3": 0.798, "4": 0.827, "5": 0.802, "6": 0.856}, "thermal_diffusivity_at_300_k_mm2_per_s": 0.324, "by_temperature_w_per_m_k": {"100 K": 0.386, "150 K": 0.535, "200 K": 0.65, "250 K": 0.734, "300 K": 0.795, "400 K": 0.871, "500 K": 0.914, "600 K": 0.939}, "notes_on_the_results": {"cautions": ["In cells 3 and 5, some interpolated modes away from Γ are imaginary, and are left out."]}}, "minimum_thermal_conductivity": {"method": "Cahill and Pohl's formula, for comparison, with the speeds of sound from Voigt's averages of VASP's r²SCAN+rVV10 elastic constants. For those a learned potential proposed how the ions follow a strain.", "known_error": "For about 75 oxides and nitrides, the value at 300 K was a median 1.0 times the measured one, and 0.7 to 1.6 for eight in ten. Such cells' Young's moduli average about a fifth under the measured ones, so the speeds are probably a tenth low.", "longitudinal_and_transverse_speeds_km_per_s": [4.77, 2.46], "at_300_k_w_per_m_k": 0.89, "at_high_temperature_w_per_m_k": 0.98}, "thermodynamics": {"method": "Our harmonic sums over the same r²SCAN+rVV10 modes of our DFT code, at constant volume.", "known_error": "They weren't checked against measurements. They leave out anharmonicity, expansion, the glass transition and the configurational entropy.", "heat_capacity_j_per_g_k": {"100 K": 0.134, "150 K": 0.199, "200 K": 0.25, "250 K": 0.288, "300 K": 0.315, "400 K": 0.35, "500 K": 0.37, "600 K": 0.382}, "vibrational_entropy_at_300_k_j_per_k_and_mole_of_atoms": 20.7, "zero_point_energy_mev_per_atom": 66.4}, "vibrations": {"method": "Our sums over the same harmonic r²SCAN+rVV10 modes and Allen–Feldman diffusivities of our DFT code, with the cells pooled. A participation ratio is 1 where all atoms share a mode's energy equally.", "known_error": "They weren't checked against measurements. In four cells of various glasses, VASP's wavenumbers agreed within about 5 cm⁻¹ (root mean square). So small a cell describes the lowest band poorly, and overstates a localised mode's participation ratio.", "columns": ["per cent of the modes", "their mean diffusivity in mm²/s", "per cent of the conductivity at 300 K", "their mean participation ratio at Γ", "per cent of the infrared intensity at Γ, by the Born charges of every cell"], "by_wavenumber_per_cm": {"0 to 50": [2.1, 0.755, 6.5, 0.17, 0.1], "50 to 100": [8.5, 0.444, 15.1, 0.22, 1.0], "100 to 150": [10.1, 0.358, 14.2, 0.26, 2.0], "150 to 200": [8.8, 0.296, 10.0, 0.34, 4.2], "200 to 250": [8.0, 0.254, 7.4, 0.37, 6.6], "250 to 300": [7.6, 0.273, 7.2, 0.37, 10.9], "300 to 350": [7.2, 0.279, 6.7, 0.35, 11.8], "350 to 400": [6.7, 0.306, 6.4, 0.35, 13.5], "400 to 450": [7.2, 0.3, 6.2, 0.34, 12.3], "450 to 500": [7.1, 0.296, 5.6, 0.32, 9.7], "500 to 550": [6.3, 0.29, 4.4, 0.29, 8.0], "550 to 600": [5.4, 0.294, 3.6, 0.29, 6.7], "600 to 650": [4.1, 0.306, 2.5, 0.28, 5.0], "650 to 700": [3.1, 0.321, 1.8, 0.28, 2.2], "700 to 750": [3.1, 0.27, 1.4, 0.26, 2.2], "750 to 800": [2.6, 0.187, 0.7, 0.16, 1.7], "800 to 850": [1.5, 0.123, 0.2, 0.1, 1.1], "850 to 900": [0.5, 0.129, 0.1, 0.06, 0.9]}}, "dielectric_response": {"method": "Perturbation theory in r²SCAN+rVV10 by our DFT code, on a shifted 2×2×2 mesh, with the ions' part from the harmonic modes at Γ. One soft mode can dominate that part in a cell, so these are medians over every cell.", "known_error": "These weren't themselves checked against measurements. In 356 oxide cells both constants were a median 2% above those of a method in VASP, whose static constant erred by about 25% against measured oxides. That one was 1.6 to 1.8 times too high for five of nine films with much La or Zr, and only 0.4 to 0.6 of the four highest measured constants, those of Nb₂O₅, SrTa₂O₆, LaLuO₃ and a bismuth borate.", "electronic_dielectric_constant": 4.44, "static_dielectric_constant": 23.4, "mean_born_charges_e": {"Hf": 4.98, "La": 4.35, "O": -2.51, "Ti": 4.69}}, "run_times": ["r²SCAN+rVV10 relaxation, perturbation theory with a field and Allen–Feldman sums in our DFT code, 6 runs (102 atoms): 809 to 871 s each on 16 vCPUs (AMD EPYC)."]}